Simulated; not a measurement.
{"formula": "Cd4Te3Se", "space_group": "Pmm2", "property": "effective masses", "method": {"name": "r²SCAN+rVV10 without spin–orbit coupling or phonons, as the bare bands' conductivity masses, averaged over each edge's carriers at 300 K", "program": "The DFT code and BoltzTraP2 26.3.1", "known_error": "In our tests against HSE06 with spin–orbit coupling, r²SCAN's mean masses were 8% off for the electrons of 12 semiconductors and 13% off for the holes of nine, which were mostly too light."}, "notes": ["A carrier's mass is the harmonic mean over directions.", "The distance to the next band is the least at one k-point, among the states within 0.1 eV of the edge.", "Spin–orbit coupling on its heavy atoms can change the masses markedly.", "The remaining notes are on the crystal's structure and ground state.", "Without spin–orbit coupling, a narrow gap in r²SCAN+rVV10 of a compound of Sb, Te, Hg or Tl can be too wide as well as too narrow.", "With spin–orbit coupling a gap in r²SCAN+rVV10 is usually too narrow, so it needn't be nearer the real one than the gap without."], "caution": "The crystal's structure or ground state is in some doubt; see the notes after the results.", "values": {"electron_mass_mₑ": 0.1, "electron_masses_by_direction_mₑ": {"along c": 0.099, "along a": 0.1, "along b": 0.1}, "electron_density_of_states_mass_mₑ": 0.094, "effective_density_of_conduction_states_at_300_K_per_cm3": 7.2e+17, "conduction_bottom_at": "Γ", "distance_to_the_next_conduction_band_eV": 1.75, "hole_mass_mₑ": 0.51, "hole_masses_by_direction_mₑ": {"along a": 0.23, "along c": 0.73, "along b": 3.5}, "hole_density_of_states_mass_mₑ": 1.0, "effective_density_of_valence_states_at_300_K_per_cm3": 2.5e+19, "valence_top_at": "Γ", "distance_to_the_next_valence_band_eV": 0.0}, "structure": {"cell": {"a": 4.538, "b": 9.083, "c": 6.397}, "sites": [["Cd", "1a", 0, 0, 0], ["Cd", "1b", 0, 0.5, 0.0345], ["Cd", "2h", 0.5, 0.2619, 0.4997], ["Te", "1c", 0.5, 0, 0.2599], ["Te", "2g", 0, 0.258, 0.7591], ["Se", "1d", 0.5, 0.5, 0.2576]], "relaxed_in": "r²SCAN+rVV10", "starting_structure": "a calculated one from the Materials Project"}, "ground_state": {"method": "r²SCAN+rVV10", "program": "dft", "energy_above_hull_meV_per_atom": 8, "magnetic_order": "none"}, "notes_on_the_results": {"notes": ["The remaining notes are on the crystal's structure and ground state.", "Learned potentials relaxed some other structures of this formula and put them higher, and DFT didn't calculate them, so one may still be lower."]}, "run_times": {"this_property": ["r²SCAN+rVV10 single point with band energies (8 atoms, 96 k-points, bands at 48 k-points): 52 s on 4 vCPUs (Intel Xeon).", "r²SCAN+rVV10 single point with band energies, 5 runs (8 atoms, 96 k-points): from 25 s (bands at 159 k-points) to 63 s (bands at 320 k-points) on 16 vCPUs, summing to 3.3 min.", "BoltzTraP2, band interpolation and Boltzmann transport (8 atoms, 4 bands, 686 irreducible k-points): 16 s on 4 vCPUs (Intel Xeon).", "Together these used 57 vCPU-minutes."]}}